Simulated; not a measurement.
{"formula": "Cs2Tl3Cl5", "space_group": "C2/m", "property": "Bader charges", "method": {"name": "r²SCAN+rVV10, with Bader's analysis of the density", "program": "our DFT code", "known_error": "In our tests on over 100 crystals, our DFT code's and VASP's mean charges of an element differed by 0.01 e in the median, and by about 0.3 e at most, in perchlorates, where our DFT code's match a calculation with all the electrons."}, "notes": ["A Bader charge is not an oxidation state: in a salt it's usually smaller, and in an alloy it also counts how the atoms share the space.", "Our own script averages the atoms' charges, and gives any maximum of the density on a bond between two like atoms of a non-metal or metalloid to those atoms.", "The values leave out spin–orbit coupling.", "The remaining notes are on the crystal's structure and ground state.", "Without spin–orbit coupling, the gap in r²SCAN+rVV10 of a halide of Tl or Pb is typically about 10% too narrow.", "With spin–orbit coupling a gap in r²SCAN+rVV10 is usually too narrow, so it needn't be nearer the real one than the gap without."], "structure": {"cell": {"a": 16.777, "b": 4.461, "c": 11.857, "beta": 126.5}, "sites": [["Cs", "4i", 0.1674, 0, 0.7657], ["Tl", "2a", 0, 0, 0], ["Tl", "4i", 0.3875, 0, 0.6307], ["Cl", "2d", 0, 0.5, 0.5], ["Cl", "4i", 0.2067, 0, 0.3051], ["Cl", "4i", 0.4036, 0, 0.0802]], "relaxed_in": "r²SCAN+rVV10", "starting_structure": "a calculated one from the Alexandria database"}, "values": {"mean_charges_e": {"Cs": 0.86, "Tl": 0.71, "Cl": -0.77}, "mean_basin_volumes_Å3": {"Cs": 38.6, "Tl": 33.6, "Cl": 34.8}}, "ground_state": {"method": "r²SCAN+rVV10", "program": "our DFT code", "energy_above_hull_meV_per_atom": 52, "magnetic_order": "none"}, "run_times": {"this_property": ["Our DFT code, r²SCAN+rVV10 single point with Bader charges (10 atoms, 120 k-points): 13 s on 16 vCPUs (Intel Xeon)."]}}